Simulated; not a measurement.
{"formula": "Cs3KCr2O8", "space_group": "P-3m1", "property": "orbital make-up of the electronic states", "method": {"name": "r²SCAN, with Löwdin's projections of the states", "program": "our DFT code", "known_error": "In our tests on 61 crystals, our DFT code and VASP agreed within 0.05 eV on a centre and 1 point on a share nine times in ten, but another choice of orbitals often changes a share by 10 to 60% of itself, and typically moves a centre by 0.1 eV, or by 0.3 for an early metal's d and 0.7 for a metal's p."}, "notes": ["Our DFT code projects the states on free atoms' orbitals, made orthogonal by Löwdin's method, and our own script averages over energy, so counts and shares are approximate.", "A shell's centre is the mean energy of the middle 80% of its filled states, over all its element's atoms, and its marks are the means around their 10% and 90% points. Its count includes its share of the bonds, so a formally empty shell has one too.", "What a shell has below the lowest energy that is counted, as in the 2s bands of N, O and F, is left out, so its count can be short.", "Energies are from the valence-band top, and states are counted down to −12 eV, or −17 for Cs 5p and K 3p. A shell may have gaps between its marks, so its centre is a mean and needn't be a level. Weight in a distant band can pull a mark far out, and the centre too.", "The shares of the highest filled and the lowest empty state are means over any states that are degenerate with them. Those within 0.3 eV can differ, since a flatter band nearby can outweigh that state.", "The rest of the states lies in shells that aren't named, such as most elements' outer s, or in no orbital, as between the atoms. Most metals' empty p shells aren't projected on, so their neighbours' counts and shares take in part of that weight.", "The empty d shell of Cs isn't projected on, so the other atoms' shares take in part of that weight.", "These states are calculated without spin–orbit coupling, which would split Cs 5p.", "The remaining notes are on the crystal's structure and ground state.", "In a chromate or an alkali metal's vanadate, the gap in r²SCAN can be too wide, as four were by 15 to 23% in our tests."], "values": {"filled_shells": {"Cs 5p": {"electrons_per_atom": 5.9, "centre_eV": -6.01, "lower_mark_eV": -6.3, "upper_mark_eV": -5.1}, "K 3p": {"electrons_per_atom": 6.0, "centre_eV": -11.13, "lower_mark_eV": -11.2, "upper_mark_eV": -11.0}, "Cr 3d": {"electrons_per_atom": 3.9, "centre_eV": -3.13, "lower_mark_eV": -3.5, "upper_mark_eV": -2.9}, "O 2p": {"electrons_per_atom": 4.8, "centre_eV": -1.57, "lower_mark_eV": -3.3, "upper_mark_eV": -0.1}}, "shares_within_0.3_eV_of_the_valence_band_top_percent": {"O 2p": 98, "the rest": 2}, "shares_within_0.3_eV_of_the_conduction_band_bottom_percent": {"Cr 3d": 52, "O 2p": 40, "the rest": 8}, "shares_of_the_highest_filled_state_percent": {"O 2p": 98, "the rest": 2}, "shares_of_the_lowest_empty_state_percent": {"Cr 3d": 51, "O 2p": 36, "the rest": 13}}, "structure": {"cell": {"a": 6.309, "c": 8.255}, "sites": [["Cs", "1a", 0, 0, 0], ["Cs", "2d", "1/3", "2/3", 0.3281], ["K", "1b", 0, 0, 0.5], ["Cr", "2d", "1/3", "2/3", 0.7741], ["O", "2d", "1/3", "2/3", 0.9705], ["O", "6i", 0.1915, 0.8085, 0.7051]], "relaxed_in": "r²SCAN", "starting_structure": "a calculated one from the Alexandria database"}, "ground_state": {"method": "r²SCAN", "program": "our DFT code", "energy_above_hull_meV_per_atom": 5, "magnetic_order": "none"}, "notes_on_the_results": {"notes": ["The highest energy at which Cs 5p holds most of the states is −5.68 eV, and the next band begins 2.25 eV above that. The highest energy at which K 3p holds most of the states is −11.03 eV, and the next band begins 4.65 eV above that."]}, "run_times": {"this_property": ["Our DFT code, r²SCAN single point with density of states (14 atoms, 75 k-points, 700-point k-mesh for the density of states): 8 s on 16 vCPUs (AMD EPYC)."]}}